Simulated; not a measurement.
{"series": "Rh on In's site in different crystals", "what_changes": "the host, in order of its band gap", "about": "These values are gathered from the members' own records, and the series may have further members that aren't given here. A pair of members is compared in the methods that have both. The methods disagree on it if two put it in opposite orders, each by more than any stated margin, and it's otherwise too close to tell if one is within that margin. Signs are counted likewise. A percentage is null where the mean size is within the margin. Agreement between methods doesn't show that they're right.", "quantities": [{"quantity": "the donor level, at which it stops being positive, in eV below the conduction-band bottom", "methods_and_checks": ["Each member is one guest atom in a supercell at one k-point, corrected for the cell's size, and usually by a larger cell in r²SCAN, which in narrow gaps has four. With VASP its structures were searched for in PBEsol and relaxed in r²SCAN, with rVV10 where that is named. The hybrids HSE06 and DD-RSH-CAM, in our DFT code, start mainly from those and from each other's, and r²SCAN's levels are set against HSE06's band edges, so the three aren't independent. Spin–orbit coupling is left out. Where an element has several sites, members may be on different ones. A value that isn't settled is left out, and the members' own records have further doubts. On 104 measured levels r²SCAN was 14% of the gap off on average, which passed our mark. It missed on 3d metals on a site and in Ge. On 105 measured levels HSE06 was 13% of the gap off on average, which passed our mark. It missed on 3d metals on a site, on interstitials and in Ge. On 98 measured levels DD-RSH-CAM was 16% of the gap off on average, which passed our mark. It missed on 3d metals on a site, on interstitials, in Ge, on single acceptors, on interstitial hydrogen and on 3d metals. The tests of the method as it's run here weren't blind: the calculation, and our rules for which values count, were refined after results on those cases had been seen, though nothing was fitted to them. In earlier blind tests against measurement, all three passed our mark on hydrogen and missed it on single donors, and r²SCAN passed it on 3d metals and missed it on single acceptors. A level in the gap is never negative, so the tally of signs says nothing here."], "members": [{"member": "InN (P6_3mc)", "note": "A hydrogen-like model gives it in each method.", "r²SCAN": 0.01, "HSE06": 0.0, "DD-RSH-CAM": 0.0}, {"member": "InSb (F-43m)", "note": "None was found in HSE06 and DD-RSH-CAM. None is counted, though there may be one, in r²SCAN+rVV10."}, {"member": "InAs (F-43m)", "r²SCAN+rVV10": 0.04, "HSE06": 0.12, "DD-RSH-CAM": 0.21}, {"member": "In3AlAs4 (P-43m)", "r²SCAN+rVV10": 0.62, "HSE06": 0.73, "DD-RSH-CAM": 0.91}, {"member": "InP (F-43m)", "note": "It is (+1/−1) in DD-RSH-CAM. It was also given starting structures that our other runs suggested, which other members may have lacked.", "r²SCAN+rVV10": 0.75, "HSE06": 0.86, "DD-RSH-CAM": 0.9}, {"member": "In2O3 (Ia-3)", "r²SCAN": 0.94, "HSE06": 1.22, "DD-RSH-CAM": 1.69}, {"member": "ZnInGaO4 (R3m)", "note": "It has no larger supercell.", "r²SCAN": 1.66, "HSE06": 1.89, "DD-RSH-CAM": 2.46}, {"member": "InAl3As4 (P-43m)", "r²SCAN": 1.42, "HSE06": 1.55, "DD-RSH-CAM": 1.68}, {"member": "InAlP2 (P-4m2)", "r²SCAN": 1.57, "HSE06": 1.71, "DD-RSH-CAM": 1.74}, {"member": "InAl3P4 (P-43m)", "r²SCAN": 1.49, "HSE06": 1.63, "DD-RSH-CAM": 1.75}], "agreement": {"margin": 0.05, "all methods": {"on_each_member's_sign": {"agree": 7, "disagree": 0, "too_close_to_tell": 2}, "on_each_pair's_order": {"agree": 32, "disagree": 0, "too_close_to_tell": 4}}, "DD-RSH-CAM against HSE06": {"on_each_member's_sign": {"agree": 8, "disagree": 0, "too_close_to_tell": 1}, "on_each_pair's_order": {"agree": 32, "disagree": 0, "too_close_to_tell": 4}, "mean_difference": 0.181, "mean_absolute_difference_as_percent_of_the_mean_size": 16.8, "mean_absolute_difference_in_changes_between_members_as_percent_of_their_mean_size": 26.5}, "r²SCAN against HSE06": {"on_each_member's_sign": {"agree": 5, "disagree": 0, "too_close_to_tell": 1}, "on_each_pair's_order": {"agree": 15, "disagree": 0}, "mean_difference": -0.152, "mean_absolute_difference_as_percent_of_the_mean_size": 11.6, "mean_absolute_difference_in_changes_between_members_as_percent_of_their_mean_size": 15.9}, "r²SCAN+rVV10 against HSE06": {"on_each_member's_sign": {"agree": 2, "disagree": 0, "too_close_to_tell": 1}, "on_each_pair's_order": {"agree": 3, "disagree": 0}, "mean_difference": -0.1, "mean_absolute_difference_as_percent_of_the_mean_size": 17.5, "mean_absolute_difference_in_changes_between_members_as_percent_of_their_mean_size": 4.1}}}, {"quantity": "the acceptor level, at which it turns negative, in eV above the valence-band top", "methods_and_checks": ["Each member is one guest atom in a supercell at one k-point, corrected for the cell's size, and usually by a larger cell in r²SCAN, which in narrow gaps has four. With VASP its structures were searched for in PBEsol and relaxed in r²SCAN, with rVV10 where that is named. The hybrids HSE06 and DD-RSH-CAM, in our DFT code, start mainly from those and from each other's, and r²SCAN's levels are set against HSE06's band edges, so the three aren't independent. Spin–orbit coupling is left out. Where an element has several sites, members may be on different ones. A value that isn't settled is left out, and the members' own records have further doubts. On 104 measured levels r²SCAN was 14% of the gap off on average, which passed our mark. It missed on 3d metals on a site and in Ge. On 105 measured levels HSE06 was 13% of the gap off on average, which passed our mark. It missed on 3d metals on a site, on interstitials and in Ge. On 98 measured levels DD-RSH-CAM was 16% of the gap off on average, which passed our mark. It missed on 3d metals on a site, on interstitials, in Ge, on single acceptors, on interstitial hydrogen and on 3d metals. The tests of the method as it's run here weren't blind: the calculation, and our rules for which values count, were refined after results on those cases had been seen, though nothing was fitted to them. In earlier blind tests against measurement, all three passed our mark on hydrogen and missed it on single donors, and r²SCAN passed it on 3d metals and missed it on single acceptors. A level in the gap is never negative, so the tally of signs says nothing here."], "members": [{"member": "InN (P6_3mc)", "note": "None was found in each method."}, {"member": "InSb (F-43m)", "note": "None was found in HSE06. None is counted, though there may be one, in r²SCAN+rVV10.", "DD-RSH-CAM": 0.43}, {"member": "InAs (F-43m)", "note": "None was found in HSE06 and DD-RSH-CAM. None is counted, though there may be one, in r²SCAN+rVV10."}, {"member": "In3AlAs4 (P-43m)", "r²SCAN+rVV10": 0.96, "HSE06": 0.87, "DD-RSH-CAM": 0.76}, {"member": "InP (F-43m)", "note": "It is (+1/−1) in DD-RSH-CAM. It was also given starting structures that our other runs suggested, which other members may have lacked.", "r²SCAN+rVV10": 0.79, "HSE06": 0.63, "DD-RSH-CAM": 0.55}, {"member": "In2O3 (Ia-3)", "note": "None is counted, though there may be one, in r²SCAN. It isn't settled in HSE06 and DD-RSH-CAM."}, {"member": "ZnInGaO4 (R3m)", "note": "None was found in r²SCAN and HSE06. None is counted, though there may be one, in DD-RSH-CAM. It has no larger supercell."}, {"member": "InAl3As4 (P-43m)", "r²SCAN": 1.04, "HSE06": 0.9, "DD-RSH-CAM": 0.81}, {"member": "InAlP2 (P-4m2)", "r²SCAN": 1.27, "HSE06": 1.18, "DD-RSH-CAM": 1.02}, {"member": "InAl3P4 (P-43m)", "r²SCAN": 1.32, "HSE06": 1.18, "DD-RSH-CAM": 1.13}], "agreement": {"margin": 0.05, "all methods": {"on_each_member's_sign": {"agree": 5, "disagree": 0}, "on_each_pair's_order": {"agree": 8, "disagree": 0, "too_close_to_tell": 2}}, "HSE06 against DD-RSH-CAM": {"on_each_member's_sign": {"agree": 5, "disagree": 0}, "on_each_pair's_order": {"agree": 8, "disagree": 0, "too_close_to_tell": 2}, "mean_difference": 0.098, "mean_absolute_difference_as_percent_of_the_mean_size": 11.5, "mean_absolute_difference_in_changes_between_members_as_percent_of_their_mean_size": 17.6}, "r²SCAN against DD-RSH-CAM": {"on_each_member's_sign": {"agree": 3, "disagree": 0}, "on_each_pair's_order": {"agree": 2, "disagree": 0, "too_close_to_tell": 1}, "mean_difference": 0.223, "mean_absolute_difference_as_percent_of_the_mean_size": 22.6, "mean_absolute_difference_in_changes_between_members_as_percent_of_their_mean_size": 18.7}, "r²SCAN+rVV10 against DD-RSH-CAM": {"on_each_member's_sign": {"agree": 2, "disagree": 0}, "on_each_pair's_order": {"agree": 1, "disagree": 0}, "mean_difference": 0.22, "mean_absolute_difference_as_percent_of_the_mean_size": 33.6, "mean_absolute_difference_in_changes_between_members_as_percent_of_their_mean_size": 19.0}}}, {"quantity": "formation energy from the elements at 0 K, with the Fermi level in mid-gap, in eV", "methods_and_checks": ["The guest comes from its element at 0 K, and any atom that it replaces returns to its own, so no compound limits their chemical potentials. The Fermi level is in the middle of HSE06's gap, and each method has its own lowest charge there. The elements have r²SCAN's structures and magnetic orders in each method, but for weak moments and moves worth under 0.05 eV, and any change that r²SCAN found in a larger supercell is added in each. Unless it's noted otherwise, the r²SCAN and rev-vdW-DF2 values are VASP's, shifted by our DFT code's difference from it on single points in r²SCAN. The HSE06 value comes from the same code and supercells as its levels, with no dispersion forces. The rev-vdW-DF2 value comes from single points in VASP on r²SCAN's structures and spins, at each charge within 0.5 eV of the lowest in r²SCAN. HSE06's and rev-vdW-DF2's formation energies haven't been checked against measurements."], "members": [{"member": "InN (P6_3mc)", "note": "HSE06's value rests on elemental Rh, and a hybrid is poorly suited to a metal with partly filled d bands.", "r²SCAN": 1.65, "HSE06": 1.7, "rev-vdW-DF2": 1.42}, {"member": "InSb (F-43m)", "note": "HSE06's value rests on elemental Rh, and a hybrid is poorly suited to a metal with partly filled d bands.", "r²SCAN+rVV10": 1.53, "HSE06": 1.27, "rev-vdW-DF2": 1.03}, {"member": "InAs (F-43m)", "note": "HSE06's value rests on elemental Rh, and a hybrid is poorly suited to a metal with partly filled d bands.", "r²SCAN+rVV10": 1.78, "HSE06": 1.53, "rev-vdW-DF2": 1.23}, {"member": "In3AlAs4 (P-43m)", "note": "The charge in mid-gap is 0 in r²SCAN+rVV10, 0 in HSE06, +1 in rev-vdW-DF2. HSE06's value rests on elemental Rh, and a hybrid is poorly suited to a metal with partly filled d bands.", "r²SCAN+rVV10": 1.89, "HSE06": 1.45, "rev-vdW-DF2": 1.51}, {"member": "InP (F-43m)", "note": "The charge in mid-gap is 0 in r²SCAN+rVV10, −1 in HSE06, 0 in rev-vdW-DF2. HSE06's value rests on elemental Rh, and a hybrid is poorly suited to a metal with partly filled d bands. It was also given starting structures that our other runs suggested, which other members may have lacked.", "r²SCAN+rVV10": 1.86, "HSE06": 1.52, "rev-vdW-DF2": 1.38}, {"member": "In2O3 (Ia-3)", "note": "HSE06's value rests on elemental Rh, and a hybrid is poorly suited to a metal with partly filled d bands.", "r²SCAN": 2.08, "HSE06": 1.78, "rev-vdW-DF2": 1.76}, {"member": "ZnInGaO4 (R3m)", "note": "HSE06's value rests on elemental Rh, and a hybrid is poorly suited to a metal with partly filled d bands. It has no larger supercell.", "r²SCAN": 2.51, "HSE06": 1.87, "rev-vdW-DF2": 2.25}, {"member": "InAl3As4 (P-43m)", "note": "The charge in mid-gap is −1 in r²SCAN, −1 in HSE06, 0 in rev-vdW-DF2. HSE06's value rests on elemental Rh, and a hybrid is poorly suited to a metal with partly filled d bands.", "r²SCAN": 2.04, "HSE06": 1.54, "rev-vdW-DF2": 1.86}, {"member": "InAlP2 (P-4m2)", "note": "HSE06's value rests on elemental Rh, and a hybrid is poorly suited to a metal with partly filled d bands.", "r²SCAN": 1.68, "HSE06": 1.39, "rev-vdW-DF2": 1.35}, {"member": "InAl3P4 (P-43m)", "note": "The charge in mid-gap is 0 in r²SCAN, −1 in HSE06, 0 in rev-vdW-DF2. HSE06's value rests on elemental Rh, and a hybrid is poorly suited to a metal with partly filled d bands.", "r²SCAN": 1.77, "HSE06": 1.45, "rev-vdW-DF2": 1.61}], "agreement": {"margin": 0.1, "all methods": {"on_each_member's_sign": {"agree": 10, "disagree": 0}, "on_each_pair's_order": {"agree": 23, "disagree": 3, "too_close_to_tell": 19}}, "rev-vdW-DF2 against HSE06": {"on_each_member's_sign": {"agree": 10, "disagree": 0}, "on_each_pair's_order": {"agree": 23, "disagree": 3, "too_close_to_tell": 19}, "mean_difference": -0.01, "mean_absolute_difference_as_percent_of_the_mean_size": 12.5, "mean_absolute_difference_in_changes_between_members_as_percent_of_their_mean_size": 134.0}, "r²SCAN against HSE06": {"on_each_member's_sign": {"agree": 6, "disagree": 0}, "on_each_pair's_order": {"agree": 7, "disagree": 2, "too_close_to_tell": 6}, "mean_difference": 0.333, "mean_absolute_difference_as_percent_of_the_mean_size": 21.6, "mean_absolute_difference_in_changes_between_members_as_percent_of_their_mean_size": 115.5}, "r²SCAN+rVV10 against HSE06": {"on_each_member's_sign": {"agree": 4, "disagree": 0}, "on_each_pair's_order": {"agree": 3, "disagree": 0, "too_close_to_tell": 3}, "mean_difference": 0.323, "mean_absolute_difference_as_percent_of_the_mean_size": 22.4, "mean_absolute_difference_in_changes_between_members_as_percent_of_their_mean_size": 76.5}}}]}